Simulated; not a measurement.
{"title": "Ga in place of Si, by its depth in Si(001)-2×1, with its top layer of Ge", "sort": "surface segregation", "process": "epitaxy on Si from the vapour, or its doping, pretreatment or contamination", "equation": "Ga (deep) + Si (shallow) → Ga (shallow) + Si (deep)", "surface": "Si(001)-2×1, with its top layer of Ge: rows of dimers, eight to a cell. It is clean.", "series": [{"series": "surface segregation, as the dopant changes (crystal: Si; face: (001)-2×1; cover: none; top layers: with its top layer of Ge; where the dopant replaces only Si, whose outermost layer is the buried second one)", "what_changes": "the dopant", "here": "Ga"}, {"series": "surface segregation, as the top layers change (dopant: Ga; crystal: Si; face: (001)-2×1; cover: none)", "what_changes": "the top layers", "here": "with its top layer of Ge, where the dopant replaces only Si, whose outermost layer is the buried second one"}], "method": {"slab": "The slab has 14 atomic layers, and was built at the bulk's r²SCAN+rVV10 lattice constants. Its lowest two layers are held, as is the underside's ending of H. The top's reconstruction and cover were chosen, and weren't tested against others. The dopant was relaxed from the lattice's sites. No other form, such as an interstitial, was searched for. For this record DFT relaxed all but the 64 held atoms of the slab's 256 (GaGe₁₆Si₂₀₇H₃₂), in a periodic cell of 15.37 by 15.37 Å at 90° (2.36 nm²) that is 32.5 Å high.", "dft": "Plane-wave PAW DFT in our DFT code, with a cutoff of 510 eV (around which the plane waves fade out), the single k-point (0.25, 0.25), Gaussian smearing of 0.02 eV and a dipole correction. Structures were converged on r²SCAN+rVV10's own forces, to 0.03 eV/Å unless a doubt says otherwise, by our optimiser, in which a learned potential only chooses the next point. Each energy is then a single point with a search for lower electronic states, magnetic ones included. The values in HSE06-D3(BJ), rev-vdW-DF2 and RPBE are such single points on r²SCAN+rVV10's structures, and not those methods' own minima or saddles. RPBE has no dispersion term, so can put a state that dispersion binds, as it does a large adsorbed molecule, far too high.", "search": "Each slab was relaxed by DFT from the built lattice, with no search for rebuilt forms, so a lower form may exist.", "warnings": "The optimiser's points go through the program's interface for dynamics, which can warn of a trajectory's energy whenever the search jumps to an unrelated structure. A real change of electronic state at a given structure shows against its single point, and is then listed as a doubt."}, "known_errors": ["This sort of step missed our check against measurements. Against 6 measured segregation enthalpies on Si(001) and Ge(001), r²SCAN+rVV10 was off by 0.29 eV on average (53% of their mean size), and too low in 4. On the same structures the error was 0.30 eV (53%) in HSE06-D3(BJ), 0.26 eV (47%) in rev-vdW-DF2, 0.28 eV (51%) in RPBE. Of 9 differences over 0.3 eV between those cases, r²SCAN+rVV10 had the right sign in 8, and was off by 0.39 eV (72%) on average. The references are all one laboratory's, from growth that may not have reached equilibrium, and no compound was checked.", "On our structures, mostly of non-metals, VASP's single points repeated 133 of r²SCAN+rVV10's barriers to 0.008 eV on average (1% of their mean size), and 159 reaction energies to 0.012 eV (1%). A finer k-mesh moved such values by under 0.01 eV on average (under 1%), and by 0.17 eV at most.", "Segregation energies can depend more on the k-mesh than that average, where the dopant gives a carrier. A dopant can also give its carrier to the surface's own states, and its energy then needn't have levelled off by the deep reference's layer.", "Energies are electronic ones, extrapolated to no smearing, with no zero-point, thermal or entropy terms and no spin–orbit coupling. They hold for this slab and coverage, and the slab's size wasn't varied for this case."], "doubts": ["Some of these results are doubtful; see the notes after them."], "values": [{"quantity": "segregation energy to the second atomic layer", "definition": "The neutral slab's energy with the Ga atom there, less that with it in the ninth atomic layer, so it's negative where the shallower site is favoured. There is one Ga atom to 236 Å² of the face, so neither state is the dilute bulk's. A state whose carrier was spread out was also relaxed from the structure and moments of one in which it's trapped.", "eV": {"r²SCAN+rVV10": -0.45, "HSE06-D3(BJ)": -0.62, "rev-vdW-DF2": -0.32, "RPBE": -0.31}, "agreement": "The slab's 3 methods with dispersion agree on the sign, and span 0.30 eV, or 67% of r²SCAN+rVV10's value. RPBE, without dispersion, has the same sign as r²SCAN+rVV10."}, {"quantity": "segregation energy to the third atomic layer (between the dimer rows)", "definition": "As for the value before, at this site.", "eV": {"r²SCAN+rVV10": -0.2, "HSE06-D3(BJ)": -0.22, "rev-vdW-DF2": -0.24, "RPBE": -0.3}, "agreement": "The slab's 3 methods with dispersion agree on the sign, and span 0.04 eV, or 20% of r²SCAN+rVV10's value. RPBE, without dispersion, has the same sign as r²SCAN+rVV10."}, {"quantity": "segregation energy to the third atomic layer (under a dimer row)", "definition": "As for the value before, at this site.", "eV": {"r²SCAN+rVV10": -0.46, "HSE06-D3(BJ)": -0.57, "rev-vdW-DF2": -0.31, "RPBE": -0.31}, "agreement": "The slab's 3 methods with dispersion agree on the sign, and span 0.26 eV, or 57% of r²SCAN+rVV10's value. RPBE, without dispersion, has the same sign as r²SCAN+rVV10."}, {"quantity": "segregation energy to the fourth atomic layer (between the dimer rows)", "definition": "As for the value before, at this site.", "eV": {"r²SCAN+rVV10": -0.15, "HSE06-D3(BJ)": -0.17, "rev-vdW-DF2": -0.17, "RPBE": -0.21}, "agreement": "The slab's 3 methods with dispersion agree on the sign, and span 0.02 eV, or 13% of r²SCAN+rVV10's value. RPBE, without dispersion, has the same sign as r²SCAN+rVV10."}, {"quantity": "segregation energy to the fourth atomic layer (under a dimer row)", "definition": "As for the value before, at this site.", "eV": {"r²SCAN+rVV10": -0.15, "HSE06-D3(BJ)": -0.27, "rev-vdW-DF2": -0.06, "RPBE": -0.07}, "agreement": "The slab's 3 methods with dispersion agree on the sign, and span 0.21 eV, or 140% of r²SCAN+rVV10's value. RPBE, without dispersion, has the same sign as r²SCAN+rVV10."}, {"quantity": "segregation energy to the sixth atomic layer", "definition": "As for the value before, at this site.", "eV": {"r²SCAN+rVV10": -0.04, "HSE06-D3(BJ)": -0.05, "rev-vdW-DF2": -0.04, "RPBE": -0.05}, "agreement": "The slab's 3 methods with dispersion agree on the sign, and span 0.01 eV. RPBE, without dispersion, has the same sign as r²SCAN+rVV10."}], "notes": ["HSE06-D3(BJ)'s values are less sure, since the program warned of the state “Ga in the third atomic layer (between the dimer rows)”, the state “Ga in the fourth atomic layer (between the dimer rows)”, the state “Ga in the sixth atomic layer” and the state “Ga in the ninth atomic layer” (gap may close)."], "states": {"about": "All of these are r²SCAN+rVV10's, unless a key names another method. An atom's number is its place in the cell, and a bonded neighbour is any atom within about 1.3 times the sum of the covalent radii, which at a saddle can be a mere contact. Bader's charges are left out where their basins were doubtful, and on a slab with covalent bonds between like atoms, where their signs can mislead. Löwdin's are on another scale, and are too positive by the electrons that their orbitals miss, as their mean shows. Atoms' moments are Hirshfeld's. A slab's gap and edges are those of the whole thin slab at its k-points, surface states and underside included, so they aren't the material's own. Those points omit Γ, so they can overstate even the slab's gap, and serve only to compare states. The dipole is the whole cell's, and is positive where its positive end is on top.", "each": [{"state": "Ga in the second atomic layer", "formula": "GaGe₁₆Si₂₀₇H₃₂", "forms_relaxed_by_dft": 4, "bonded_neighbours_Å": {"Ga23": "Si38 2.37, Si39 2.53, Ge11 2.38, Ge7 2.41"}, "loewdin_charges_e": {"Ga23": -0.15, "mean of all atoms": 0.04}, "moments_muB": {"cell": 1.0, "Ge7": 0.45}, "gap_eV": {"r²SCAN+rVV10": 0.48, "HSE06-D3(BJ)": 0.79}, "band_edges_from_the_vacuum_eV": {"r²SCAN+rVV10": {"highest_filled": -5.1, "lowest_empty": -4.62}, "HSE06-D3(BJ)": {"highest_filled": -5.21, "lowest_empty": -4.42}}, "dipole_e_Å": -0.01, "positions_Å": "Ge7 8.37 3.75 24.58; Ge11 8.66 7.67 24.23; Ga23 7.57 5.71 23.44; Si38 5.67 5.76 22.02; Si39 9.60 5.79 21.92"}, {"state": "Ga in the third atomic layer (between the dimer rows)", "formula": "GaGe₁₆Si₂₀₇H₃₂", "forms_relaxed_by_dft": 3, "bonded_neighbours_Å": {"Ga38": "Si23 2.39, Si22 2.39, Si54 2.42, Si58 2.44"}, "loewdin_charges_e": {"Ga38": -0.23, "mean of all atoms": 0.04}, "moments_muB": {"cell": 0.96}, "gap_eV": {"r²SCAN+rVV10": 0.06, "HSE06-D3(BJ)": 0.17}, "band_edges_from_the_vacuum_eV": {"HSE06-D3(BJ)": {"highest_filled": -5.31, "lowest_empty": -5.14}}, "dipole_e_Å": -0.19, "positions_Å": "Si22 3.74 5.94 23.38; Si23 7.79 5.66 23.37; Ga38 5.76 5.77 22.11; Si54 5.74 3.86 20.63; Si58 5.80 7.70 20.63"}, {"state": "Ga in the third atomic layer (under a dimer row)", "formula": "GaGe₁₆Si₂₀₇H₃₂", "forms_relaxed_by_dft": 2, "bonded_neighbours_Å": {"Ga39": "Si55 2.38, Si59 2.44, Si24 2.50, Si23 2.51, Ge8 2.99"}, "loewdin_charges_e": {"Ga39": -0.15, "mean of all atoms": 0.04}, "moments_muB": {"cell": 1.0, "Ge7": 0.4}, "gap_eV": {"r²SCAN+rVV10": 0.5, "HSE06-D3(BJ)": 0.79}, "band_edges_from_the_vacuum_eV": {"r²SCAN+rVV10": {"highest_filled": -5.08, "lowest_empty": -4.59}, "HSE06-D3(BJ)": {"highest_filled": -5.17, "lowest_empty": -4.37}}, "dipole_e_Å": 0.01, "positions_Å": "Ge8 10.82 3.98 24.09; Si23 7.59 5.72 23.42; Si24 11.60 6.06 23.45; Ga39 9.63 5.70 21.95; Si55 9.56 3.83 20.47; Si59 9.66 7.67 20.52"}, {"state": "Ga in the fourth atomic layer (between the dimer rows)", "formula": "GaGe₁₆Si₂₀₇H₃₂", "forms_relaxed_by_dft": 3, "bonded_neighbours_Å": {"Ga58": "Si75 2.39, Si74 2.40, Si42 2.42, Si38 2.42"}, "loewdin_charges_e": {"Ga58": -0.22, "mean of all atoms": 0.04}, "moments_muB": {"cell": 0.86}, "gap_eV": {"r²SCAN+rVV10": 0.04, "HSE06-D3(BJ)": 0.15}, "band_edges_from_the_vacuum_eV": {"HSE06-D3(BJ)": {"highest_filled": -5.25, "lowest_empty": -5.1}}, "dipole_e_Å": -0.13, "positions_Å": "Si38 5.77 5.74 22.09; Si42 5.77 9.64 22.09; Ga58 5.80 7.69 20.66; Si74 3.90 7.69 19.20; Si75 7.68 7.69 19.19"}, {"state": "Ga in the fourth atomic layer (under a dimer row)", "formula": "GaGe₁₆Si₂₀₇H₃₂", "forms_relaxed_by_dft": 2, "bonded_neighbours_Å": {"Ga59": "Si76 2.36, Si75 2.39, Si39 2.40, Si43 2.49"}, "loewdin_charges_e": {"Ga59": -0.21, "mean of all atoms": 0.04}, "moments_muB": {"cell": 1.0, "Ge15": 0.37}, "gap_eV": {"r²SCAN+rVV10": 0.4, "HSE06-D3(BJ)": 0.71}, "band_edges_from_the_vacuum_eV": {"r²SCAN+rVV10": {"highest_filled": -5.03, "lowest_empty": -4.63}, "HSE06-D3(BJ)": {"highest_filled": -5.12, "lowest_empty": -4.41}}, "dipole_e_Å": 0.06, "positions_Å": "Si39 9.61 5.75 21.92; Si43 9.65 9.78 21.91; Ga59 9.68 7.71 20.53; Si75 7.66 7.71 19.24; Si76 11.64 7.71 19.21"}, {"state": "Ga in the sixth atomic layer", "formula": "GaGe₁₆Si₂₀₇H₃₂", "forms_relaxed_by_dft": 3, "bonded_neighbours_Å": {"Ga87": "Si71 2.38, Si102 2.38, Si103 2.38, Si75 2.38"}, "loewdin_charges_e": {"Ga87": -0.25, "mean of all atoms": 0.04}, "gap_eV": {"r²SCAN+rVV10": 0.0, "HSE06-D3(BJ)": 0.12}, "band_edges_from_the_vacuum_eV": {"HSE06-D3(BJ)": {"highest_filled": -5.24, "lowest_empty": -5.13}}, "dipole_e_Å": -0.12, "positions_Å": "Si71 7.60 3.82 19.21; Si75 7.65 7.72 19.21; Ga87 7.66 5.76 17.84; Si102 5.74 5.77 16.44; Si103 9.63 5.77 16.50"}, {"state": "Ga in the ninth atomic layer", "formula": "GaGe₁₆Si₂₀₇H₃₂", "forms_relaxed_by_dft": 3, "bonded_neighbours_Å": {"Ga139": "Si123 2.38, Si122 2.38, Si151 2.38, Si155 2.38"}, "loewdin_charges_e": {"Ga139": -0.25, "mean of all atoms": 0.04}, "gap_eV": {"r²SCAN+rVV10": 0.0, "HSE06-D3(BJ)": 0.1}, "dipole_e_Å": 0.05, "positions_Å": "Si122 5.74 7.69 15.11; Si123 9.63 7.68 15.16; Ga139 7.70 7.69 13.77; Si151 7.70 5.75 12.39; Si155 7.69 9.63 12.39"}]}, "notes_on_the_results": {"doubts": ["In the deep reference the dopant's carrier is spread out, while with the dopant in some shallower sites it's trapped on one other atom. Those values include that trapping, which a hybrid tends to favour."]}, "run_times": ["a run of our DFT code that needed more memory, 20 runs (256 atoms): 412 to 2,668 s each on 16 vCPUs (AMD EPYC, Intel Xeon).", "r²SCAN+rVV10 relaxation in our DFT code, with the learned potential PET-MAD choosing the steps, 20 runs (256 atoms): 373 to 1,670 s each on 32 vCPUs (AMD EPYC, Intel Xeon).", "r²SCAN+rVV10 single point in our DFT code, with a search for lower electronic states, 20 runs (256 atoms): 282 to 2,603 s each on 16 vCPUs (AMD EPYC, AMD EPYC 9755, Intel Xeon, Intel Xeon 6975P-C).", "rev-vdW-DF2 single point in our DFT code, with a search for lower electronic states, 7 runs (256 atoms): 157 to 496 s each on 16 vCPUs (AMD EPYC, Intel Xeon).", "RPBE single point in our DFT code, with a search for lower electronic states, 7 runs (256 atoms): 226 to 972 s each on 16 vCPUs (AMD EPYC, Intel Xeon, Intel Xeon 6975P-C).", "HSE06-D3(BJ) single point in our DFT code, with a search for lower electronic states, 6 runs (256 atoms): 40 to 48 s each on one H100.", "HSE06-D3(BJ) single point in our DFT code, with a search for lower electronic states (256 atoms): 1,096 s on 32 vCPUs (AMD EPYC)."]}